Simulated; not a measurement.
{"formula": "Y2H2Br3Cl", "space_group": "P3m1", "property": "orbital make-up of the electronic states", "method": {"name": "r²SCAN+rVV10, with Löwdin's projections of the states", "program": "our DFT code", "known_error": "In our tests on 61 crystals, our DFT code and VASP agreed within 0.05 eV on a centre and 1 point on a share nine times in ten, but another choice of orbitals often changes a share by 10 to 60% of itself, and typically moves a centre by 0.1 eV, or by 0.3 for an early metal's d and 0.7 for a metal's p."}, "notes": ["Our DFT code projects the states on free atoms' orbitals, made orthogonal by Löwdin's method, and our own script averages over energy, so counts and shares are approximate.", "A shell's centre is the mean energy of the middle 80% of its filled states, over all its element's atoms, and its marks are the means around their 10% and 90% points. Its count includes its share of the bonds, so a formally empty shell has one too.", "Energies are from the valence-band top, and states are counted down to −12 eV, or −17 for Y 4d, Br 4p and Cl 3p. A shell may have gaps between its marks, so its centre is a mean and needn't be a level. Weight in a distant band can pull a mark far out, and the centre too.", "The shares of the highest filled and the lowest empty state are means over any states that are degenerate with them. Those within 0.3 eV can differ, since a flatter band nearby can outweigh that state.", "The rest of the states lies in shells that aren't named, such as most elements' outer s, or in no orbital, as between the atoms. Most metals' empty p shells aren't projected on, so their neighbours' counts and shares take in part of that weight.", "The d shell of Y is wide enough to take in part of the neighbours' states, so its weight in the filled states can be too high.", "These states are calculated without spin–orbit coupling, which would split Br 4p.", "The remaining notes are on the crystal's structure and ground state.", "The gap of a halide in r²SCAN+rVV10 is typically 25 to 35% too narrow, by our tests."], "structure": {"cell": {"a": 3.795, "c": 13.732}, "sites": [["Y", "1a", 0, 0, 0], ["Y", "1a", 0, 0, 0.4883], ["H", "1b", "1/3", "2/3", 0.4896], ["H", "1c", "2/3", "1/3", 0.9999], ["Br", "1b", "1/3", "2/3", 0.1395], ["Br", "1b", "1/3", "2/3", 0.8604], ["Br", "1c", "2/3", "1/3", 0.6284], ["Cl", "1c", "2/3", "1/3", 0.363]], "relaxed_in": "r²SCAN+rVV10", "starting_structure": "a calculated one from the Open Quantum Materials Database"}, "values": {"filled_shells": {"Y 4d": {"electrons_per_atom": 1.8, "centre_eV": null, "lower_mark_eV": null, "upper_mark_eV": -0.8}, "H 1s": {"electrons_per_atom": 1.2, "centre_eV": -2.23, "lower_mark_eV": -4.2, "upper_mark_eV": -0.6}, "Br 4p": {"electrons_per_atom": 5.3, "centre_eV": -2.0, "lower_mark_eV": -3.5, "upper_mark_eV": -1.0}, "Cl 3p": {"electrons_per_atom": 5.4, "centre_eV": -2.8, "lower_mark_eV": -4.0, "upper_mark_eV": -1.6}}, "shares_within_0.3_eV_of_the_valence_band_top_percent": {"Br 4p": 57, "H 1s": 28, "Y 4d": 12, "Cl 3p": 2, "the rest": 1}, "shares_within_0.3_eV_of_the_conduction_band_bottom_percent": {"Y 4d": 77, "Br 4p": 11, "Cl 3p": 3, "H 1s": 1, "the rest": 8}, "shares_of_the_highest_filled_state_percent": {"Br 4p": 51, "H 1s": 34, "Cl 3p": 7, "Y 4d": 5, "the rest": 3}, "shares_of_the_lowest_empty_state_percent": {"Y 4d": 74, "Br 4p": 12, "Cl 3p": 3, "H 1s": 1, "the rest": 11}}, "ground_state": {"method": "r²SCAN+rVV10", "program": "our DFT code", "energy_above_hull_meV_per_atom": 1, "magnetic_order": "none"}, "notes_on_the_results": {"notes": ["Part of Y 4d lies far down, among the s bands, which pull its lower mark down to −10.1 eV, and can pull its centre too, which comes out at −2.66 eV, so neither is given as a value."]}, "run_times": {"this_property": ["Our DFT code, r²SCAN+rVV10 single point with density of states (8 atoms, 192 k-points, 1,156-point k-mesh for the density of states): 12 s on 16 vCPUs (Intel Xeon)."]}}